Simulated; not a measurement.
{"capacitor": "A film of wurtzite Al₀.₆₇Sc₀.₃₃N (0001), 8 cation planes thick, at −2% strain, between Mo(110) electrodes", "model": "It's a periodic stack at 0 K, which starts as one domain with abrupt, coherent interfaces, though the search may move their outermost anions. One slab of the electrode joins the film's top to the next image's bottom, which shorts the capacitor. The cell's area is 79.7 Å², each plane has 9 of the film's cations, and the electrodes are strained onto it. The alloy is one ordered arrangement, with the same composition in every layer, and its rarer cations in zigzag chains of neighbours across the film, so its gap can differ from a random alloy's. The strain is biaxial, and counted from the stress-free polar bulk. Below, the bulk is a crystal that is held at the film's lattice in the plane, and relaxed across it. Unless a change is named, the film starts stoichiometric, in whole bilayers. Polarisation is counted from the flat, layered form's, so it points to the metal-polar face.", "method": "Plane-wave PAW DFT in VASP 6.6.1 at 520 eV, with 3 irreducible k-points, Gaussian smearing of 0.15 eV and no spin. For each face the learned potential PET-MAD proposed structures, from a basin-hopping search of the registry and the outermost atoms' places, at one orientation of the electrode. Where it found several low ones, they were ranked by three DFT steps each, in a film of 6 cation planes whose middle was held as in the bulk. The whole stack's atoms and its third cell vector were then relaxed in r²SCAN+rVV10, with PET-MAD proposing the steps. Every other method is a single point on that structure. A barrier is the distance from the Fermi level to the film's band edge, extrapolated to its outermost cations along the straight line of the electrostatic potential at its middle's atoms, whose slope is the field. In a polar (001) fluorite that line is fitted with a tail from each face, which falls to 31% a plane, so its field is the one that the middle would have without the faces' distortions. r²SCAN+rVV10's edges are those of a crystal that repeats the film's middle, on a Γ-centred mesh and without spin–orbit coupling. Each other method's edges are those, moved by its difference from r²SCAN+rVV10 in the bulk. r²SCAN+rVV10, PBEsol, LDA and RPBE, whose gaps are too small, are each self-consistent in the whole stack, as is TASK, whose gap is wider. The values with HSE06's edges keep r²SCAN+rVV10's potential and Fermi level in the stack. The polarisation is the Berry phase of the crystal that repeats the middle, and the displacement field adds the electrons' response to the film's field, by PBEsol's optical permittivity. A layer's offset is null where it lacks a fifth or more of the bulk's anions. A contact is a pair within 1.2 times the sum of its covalent radii, and isn't a bond where anions lie between two metals.", "known_errors": "These ideal interfaces miss our marks against measured ones, which are rough, oxidised and full of defects. Our 52 barriers with HSE06's edges are a mean of 0.6 eV (28%) off, counting three that we couldn't calculate as wholly wrong, and their changes between electrodes 0.47 eV (94%), with 71% of signs right. In GaN the Fermi level always came out too near the valence band, by up to 1.2 eV. In our own tests, HSE06 in the whole stack differed from its edges alone by a mean of 0.15 eV, and by up to 0.7 (25%). An electrode twice as thick moved two stacks' barriers by up to 0.07 eV (3%), and Quantum ESPRESSO matched VASP's PBEsol barriers to a mean of 0.01 eV (under 1%). The barriers' changes on switching also miss our mark. Eight are a mean of 0.7 eV (130%) from measured ones, which is worse than guessing no change. SrRuO₃'s screening length on BaTiO₃ is 2.1 and 3.4 times two measured ones. An electrode twice as thick moved two stacks' changes by 0.05 eV (14 and 10%). Faces of nearly the same energy can have very different barriers, and the search can miss a lower one. Between HfO₂, Hf₀.₅Zr₀.₅O₂ and ZrO₂ on one electrode, beyond the usual shift between those films, 30% of the barriers differed by over 0.25 eV (14% of their mean), and the worst by 2.5 eV, which can reverse the change on switching. So such a difference may come from the face that was found, and not from the film or electrode.", "numerical_checks": "The relaxation took 8 DFT points, and left a largest force of 0.016 eV/Å. A single point with spin ended with no moment over 0.05 µB. A finer k-mesh moves PBEsol's barriers by up to 0.017 eV (0.6% of its gap), and the voltage across the film from 0.597 to 0.600 V (by 0%).", "doubts": ["The electrode is strained by up to 6.3%."], "the_film's_bulk": {"lattice": "held at the film's in the plane", "atoms_in_its_cell": 12, "that_cell's_r²SCAN+rVV10_edges_A": [5.524, 5.544, 5.069], "angles_deg": [90.0, 90.0, 119.9], "gaps_eV": {"r²SCAN+rVV10": 3.55, "PBEsol": 3.04, "LDA": 2.99, "RPBE": 3.19, "TASK": 4.22, "HSE06": 4.5}, "the_polar_phase's_r²SCAN+rVV10_polarisation_across_the_film_uC_per_cm2": 119.6, "its_PBEsol_optical_permittivity": 5.62}, "the_electrodes": {"crystal": "bcc Mo", "face": "Mo(110)", "r²SCAN+rVV10_bulk_a_b_c_A": [3.14, 3.14, 3.14], "principal_strains_to_fit_the_film_percent": [1.6, -6.3], "atomic_planes": 5, "atoms_in_its_first_plane": {"Mo": 12}}, "on_switching": {"about": "The downward state is the upward one inverted. Each polarity has its own lowest interfaces, so these include any change in their bonding or registry, which a real electrode may not follow. The effective screening length is ε₀ times the barrier's change over the displacement field's, and is negative where that bonding outweighs the imperfect screening.", "either_electrode": {"electron_barrier_with_the_polarisation_pointing_away_less_towards_it_eV": {"r²SCAN+rVV10": -0.65, "PBEsol": -0.6, "LDA": -0.58, "RPBE": -0.61, "TASK": -0.69, "the_methods_agree_in_sign": "yes", "PBEsol_on_a_finer_k-mesh": -0.6}, "r²SCAN+rVV10_effective_screening_length_A": -0.023}}, "polarised_upwards": {"outcome": "It stays polar, with 102% of the bulk's polarisation across its middle.", "between_the_outermost_cation_planes_A": 17.82, "barriers_at_the_bottom_and_top_eV": {"HSE06's edges on r²SCAN+rVV10's line-up": {"for_electrons": [1.43, 2.08], "for_holes": [3.11, 2.46]}, "r²SCAN+rVV10": {"for_electrons": [1.11, 1.76], "for_holes": [2.49, 1.84]}, "PBEsol": {"for_electrons": [0.88, 1.48], "for_holes": [2.21, 1.61]}, "LDA": {"for_electrons": [0.85, 1.42], "for_holes": [2.19, 1.62]}, "RPBE": {"for_electrons": [0.98, 1.59], "for_holes": [2.27, 1.65]}, "TASK": {"for_electrons": [1.45, 2.14], "for_holes": [2.82, 2.13]}, "PBEsol_on_a_finer_k-mesh": {"for_electrons": [0.9, 1.5], "for_holes": [2.19, 1.59]}}, "upward_field_in_the_film_MV_per_cm": {"r²SCAN+rVV10": 3.6, "PBEsol": 3.4, "LDA": 3.2, "RPBE": 3.4, "TASK": 3.9}, "r²SCAN+rVV10_in_the_middle": {"upward_polarisation_of_its_structure_at_no_field_uC_per_cm2": 122.1, "upward_displacement_field_uC_per_cm2": 124.0, "strain_across_the_film_percent": 0.3}, "r²SCAN+rVV10_cation_planes_from_the_bottom": {"height_A": [0.0, 2.54, 5.07, 7.62, 10.16, 12.7, 15.24, 17.82], "cations'_offset_above_their_layer's_anions_A": [0.6, 0.58, 0.58, 0.58, 0.58, 0.58, 0.59, 0.62], "that_offset_in_the_bulk_A": [0.57, 0.57, 0.57, 0.57, 0.57, 0.57, 0.57, 0.57], "states_at_the_Fermi_level_per_eV_and_cation": [0.04, 0.0034, 0.00044, 6.1e-05, 0.00016, 0.00096, 0.0096, 0.048], "cations'_mean_Bader_charge_e": [2.18, 2.22, 2.22, 2.22, 2.22, 2.22, 2.22, 2.02]}, "r²SCAN+rVV10_interfaces": {"bottom": {"outermost_cations_to_the_electrode's_first_plane_A": 2.59, "that_plane's_buckling_A": 0.52, "outermost_non-metals'_heights_beyond_those_cations_A": {"N": [0.27, 0.29, 0.48, 0.54, 0.61, 0.75, 0.77, 0.81, 0.9]}, "contacts_from_the_film_to_the_electrode": [{"pair": "N–Mo", "per_nm2": 21.3, "shortest_and_mean_A": [2.09, 2.32]}, {"pair": "Al–Mo", "per_nm2": 15.1, "shortest_and_mean_A": [2.72, 2.95]}, {"pair": "Sc–Mo", "per_nm2": 16.3, "shortest_and_mean_A": [2.76, 3.3]}], "Bader_charge_of_the_electrode's_nearer_half_e_per_nm2": 3.88, "outermost_non-metals'_mean_Bader_charges_e": {"N": -2.01}, "search": "PET-MAD relaxed 192 structures, and DFT tried 2. In J/m² over the chosen one they had 0.00, 0.28 in r²SCAN+rVV10, roughly, and 0.00, 0.22 on PET-MAD."}, "top": {"outermost_cations_to_the_electrode's_first_plane_A": 2.62, "that_plane's_buckling_A": 0.5, "outermost_non-metals'_heights_beyond_those_cations_A": {"N": [-0.72, -0.71, -0.69, -0.68, -0.67, -0.66, -0.6, -0.57, -0.25]}, "contacts_from_the_film_to_the_electrode": [{"pair": "N–Mo", "per_nm2": 1.3, "shortest_and_mean_A": [2.54, 2.54]}, {"pair": "Al–Mo", "per_nm2": 17.6, "shortest_and_mean_A": [2.75, 2.98]}, {"pair": "Sc–Mo", "per_nm2": 18.8, "shortest_and_mean_A": [2.8, 3.47]}], "Bader_charge_of_the_electrode's_nearer_half_e_per_nm2": -3.68, "outermost_non-metals'_mean_Bader_charges_e": {"N": -2.22}, "search": "PET-MAD relaxed 192 structures, and DFT tried 4. In J/m² over the chosen one they had 0.00, 0.30, 0.28, 0.28 in r²SCAN+rVV10, roughly, and 0.00, 0.17, 0.22, 0.26 on PET-MAD."}}, "r²SCAN+rVV10_structure": {"formula": "Sc24N72Al48Mo60", "cell_A": [[5.524, 0.0, 0.0], [-2.762, 14.421, 0.0], [-1.83, -2.61, 32.069]], "only_these_atoms_are_printed": "those from 0.7 Å inside the outermost cations' planes to 3.7 Å outside", "atoms_x_y_z_A": "Mo 5.03 0.40 -2.77; Mo 1.58 5.11 -2.70; Mo 0.99 9.81 -2.70; Mo -0.16 7.51 -2.67; Mo -1.01 12.13 -2.67; Mo 0.68 2.62 -2.63; Mo 2.72 7.32 -2.61; Mo 4.42 4.90 -2.59; Mo 1.68 12.39 -2.56; Mo 3.27 2.61 -2.51; Mo 2.27 0.05 -2.47; Mo 3.53 9.84 -2.25; N 4.62 1.74 -0.90; N -1.23 7.87 -0.81; N 1.64 6.56 -0.77; N 1.83 3.02 -0.75; N -1.09 11.28 -0.61; N 1.94 9.63 -0.54; N 1.75 12.59 -0.48; N -0.67 14.40 -0.29; N -0.81 4.77 -0.27; Sc 2.77 14.34 -0.09; Sc 2.68 4.83 -0.06; Al -0.09 6.44 -0.05; Al 0.06 3.15 -0.02; Sc -0.09 9.55 -0.01; Al 2.87 1.62 0.02; Al 2.62 7.97 0.04; Al 0.00 12.70 0.05; Al 2.72 11.20 0.13; N 0.06 3.06 17.13; N 2.88 7.83 17.14; N 2.80 1.72 17.15; N 2.90 11.37 17.17; N 2.60 14.42 17.22; N 2.65 4.77 17.25; N -0.11 9.59 17.57; Al 4.56 1.61 17.78; Sc -0.84 4.80 17.79; Sc -0.90 14.39 17.80; Al 1.85 12.80 17.80; Al 1.87 6.38 17.81; Al 1.81 3.18 17.82; Sc 2.01 9.60 17.83; Al -0.90 7.89 17.86; Al -0.89 11.30 17.89; Mo -0.23 9.57 20.10; Mo 4.50 0.01 20.32; Mo -0.09 2.46 20.38; Mo 0.71 12.08 20.39; Mo -2.05 12.02 20.42; Mo 2.66 2.34 20.46; Mo 1.64 7.25 20.50; Mo 0.79 4.85 20.50; Mo 3.47 4.85 20.51; Mo -1.11 7.22 20.51; Mo 2.57 9.61 20.58; Mo -1.08 14.41 20.60"}}, "run_times": ["r²SCAN+rVV10 relaxation of the film's bulk crystal in VASP, 2 runs (12 atoms): 1,128 to 1,844 s each on 32 vCPUs (AMD EPYC, Intel Xeon).", "r²SCAN+rVV10, PBEsol, LDA, RPBE, TASK band edges of the film's bulk crystal in VASP (12 atoms): 90 s on 32 vCPUs (AMD EPYC).", "HSE06 band edges of the film's bulk crystal in VASP (12 atoms): 990 s on 32 vCPUs (Intel Xeon).", "r²SCAN+rVV10 Berry phases and PBEsol optical permittivity of the film's bulk crystal in VASP (12 atoms): 731 s on 32 vCPUs (AMD EPYC).", "r²SCAN+rVV10 relaxation of an electrode's bulk crystal in VASP (2 atoms): 164 s on 16 vCPUs (AMD EPYC).", "search for an interface's structure with the learned potential PET-MAD, 2 runs (132 atoms): 554 to 564 s each on 32 vCPUs (AMD EPYC).", "first relaxation of a capacitor with the learned potential PET-MAD, 6 runs (168 to 204 atoms): 21 to 30 s each on 8 vCPUs (AMD EPYC).", "r²SCAN+rVV10 relaxation of a capacitor in VASP, with steps from PET-MAD, 6 runs (168 to 204 atoms): 2,762 to 8,573 s each on 32 vCPUs (AMD EPYC, Intel Xeon).", "r²SCAN+rVV10 single point of a capacitor in VASP, with Bader charges by critic2 (204 atoms): 2,309 s on 32 vCPUs (AMD EPYC).", "PBEsol, LDA, RPBE single points of a capacitor in VASP (204 atoms): 1,972 s on 32 vCPUs (Intel Xeon).", "PBEsol single point of a capacitor in VASP (204 atoms): 1,827 s on 32 vCPUs (Intel Xeon).", "r²SCAN+rVV10 single point of a capacitor with spin in VASP (204 atoms): 7,983 s on 32 vCPUs (AMD EPYC).", "TASK single point of a capacitor in VASP (204 atoms): 3,499 s on 32 vCPUs (AMD EPYC).", "r²SCAN+rVV10 band edges and Berry phase of a crystal that repeats the film's middle in VASP (12 atoms): 87 s on 32 vCPUs (Intel Xeon)."]}